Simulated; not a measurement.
{"formula": "ZnInGaTeS3", "space_group": "P1", "property": "Seebeck coefficient against doping and temperature", "of": {"carriers": "electrons"}, "method": {"name": "Boltzmann equation at a constant relaxation time, on HSE06's bands with spin–orbit coupling, as our own script fitted them to its levels and r²SCAN's", "program": "The DFT code and BoltzTraP2 26.3.1", "known_error": "In our only tests with gaps over 1 eV in r²SCAN, on three oxides and TiCoSb, whose gaps reach 2.2 eV, it fell short of all 14 measured coefficients, typically by a third."}, "notes": ["BoltzTraP2 interpolated the bands from 630 k-points that symmetry leaves distinct, and misses further points near the edges by about 1 meV.", "Each mass is that of one parabolic band with as many electrons and the same conductivity or Seebeck coefficient.", "The values without an axis are for grains of all orientations side by side. In so low a symmetry the axes are the conductivity's principal ones, which are found anew at each doping and temperature.", "While one sign of carrier conducts, the coefficient depends on how the relaxation time changes with energy, and not on its length. The second set of values has scattering in proportion to the density of states, which in doped crystals missed measurements by more, nearly always falling short, and sometimes had the wrong sign.", "Doping only moves the Fermi level in the static crystal's bands, which is crude at 10²¹ per cm³. Phonon drag and polarons are left out, and whether the crystal can be so doped or so heated isn't calculated.", "The remaining notes are on the crystal's structure and ground state.", "The gap in r²SCAN+rVV10 is typically 20 to 30% too narrow, by our tests."], "caution": "Some of these results are doubtful; see the notes after them.", "structure": {"cell": {"a": 5.664, "b": 5.676, "c": 6.558, "alpha": 113.24, "beta": 113.09, "gamma": 92.3}, "sites": [["Zn", "1a", 0, 0, 0], ["In", "1a", 0.4849, 0.5231, 0.0073], ["Ga", "1a", 0.2627, 0.7867, 0.5229], ["Te", "1a", 0.8796, 0.3762, 0.3075], ["S", "1a", 0.116, 0.1196, 0.7438], ["S", "1a", 0.3606, 0.9047, 0.2647], ["S", "1a", 0.6156, 0.6595, 0.743]], "relaxed_in": "r²SCAN+rVV10", "starting_structure": "a calculated one from the Open Quantum Materials Database"}, "values": {"net_doping_per_cm3": [1e+18, 1e+19, 1e+20, 1e+21], "seebeck_coefficient_microvolt_per_K": {"300 K": [-303, -127, -41, null], "600 K": [-395, -207, -84, null], "900 K": [-461, -269, -126, null]}, "seebeck_coefficient_with_scattering_by_density_of_states_microvolt_per_K": {"300 K": [-256, -88, 4, null], "600 K": [-338, -152, -14, null], "900 K": [-389, -196, -38, null]}, "seebeck_coefficient_by_axis_microvolt_per_K": {"best conducting": {"300 K": [-302, -127, -39, null], "600 K": [-394, -206, -80, null], "900 K": [-458, -266, -127, null]}, "second": {"300 K": [-303, -127, -43, null], "600 K": [-396, -208, -87, null], "900 K": [-463, -272, -126, null]}, "third": {"300 K": [-303, -127, -42, null], "600 K": [-396, -207, -86, null], "900 K": [-461, -270, -125, null]}}, "conductivity_over_relaxation_time_1e18_per_ohm_m_s": {"300 K": [0.12, 1.2, 9.4, null], "600 K": [0.11, 1.1, 9.1, null], "900 K": [0.1, 1.0, 8.6, null]}, "conductivity_over_relaxation_time_by_axis_1e18_per_ohm_m_s": {"best conducting": {"300 K": [0.14, 1.4, 11, null], "600 K": [0.13, 1.3, 10, null], "900 K": [0.12, 1.2, 9.7, null]}, "second": {"300 K": [0.13, 1.3, 10, null], "600 K": [0.12, 1.2, 10, null], "900 K": [0.11, 1.1, 9.5, null]}, "third": {"300 K": [0.093, 0.9, 7.2, null], "600 K": [0.087, 0.85, 7.1, null], "900 K": [0.08, 0.79, 6.7, null]}}, "fermi_level_above_the_conduction_band_bottom_eV": {"300 K": [-0.02, 0.06, 0.29, null], "600 K": [-0.11, 0.03, 0.28, null], "900 K": [-0.22, -0.02, 0.25, null]}, "conductivity_mass_in_electron_masses": {"300 K": [0.23, 0.24, 0.3, null], "600 K": [0.25, 0.26, 0.31, null], "900 K": [0.27, 0.28, 0.33, null]}, "seebeck_mass_in_electron_masses": {"300 K": [0.22, 0.23, 0.3, null], "600 K": [0.23, 0.24, 0.32, null], "900 K": [0.26, 0.27, 0.35, null]}, "highest_power_factor_over_relaxation_time_1e10_W_per_m_K2_s": {"300 K": 2.1, "600 K": 8.3, "900 K": 18}, "doping_at_that_power_factor_per_cm3": {"300 K": 2e+20, "600 K": 4e+20, "900 K": 4e+20}, "seebeck_coefficient_at_that_power_factor_microvolt_per_K": {"300 K": -34, "600 K": -57, "900 K": -82}, "with_a_coefficient_of_at_least_100_microvolt_per_K": {"highest_power_factor_over_relaxation_time_1e10_W_per_m_K2_s": {"300 K": 1.9, "600 K": 5.8, "900 K": 16}, "doping_at_that_power_factor_per_cm3": {"300 K": 9e+18, "600 K": 6e+19, "900 K": 2e+20}, "seebeck_coefficient_at_that_power_factor_microvolt_per_K": {"300 K": -134, "600 K": -100, "900 K": -100}}, "gap_of_these_bands_eV": 2.36}, "ground_state": {"method": "r²SCAN+rVV10", "program": "dft", "energy_above_hull_meV_per_atom": 49, "magnetic_order": "none"}, "notes_on_the_results": {"notes": ["The bands are r²SCAN's, corrected by a fit to HSE06's own levels at 57 k-points. Near the edges the fit misses a point that is left out of it by about 2 meV, on average.", "The bands have a gap of 2.36 eV, against a gap of 1.89 eV in r²SCAN with spin–orbit coupling.", "Within 0.3 eV of their bottom, the conduction bands have minima at Γ (one valley).", "A null Seebeck coefficient at one doping is where the Fermi level would lie over 0.5 eV beyond the gap, which wasn't calculated.", "The highest power factor is sought among the dopings of 10¹⁷ to 10²¹ per cm³ that give the coefficient the carriers' own sign, and leave the Fermi level within 0.5 eV of the gap. At 600 and 900 K it is still rising at one of those limits. At 300, 600 and 900 K its coefficient is under 100 μV/K in size, so the carriers' own conduction of heat would leave a poor thermoelectric."]}, "run_times": {"this_property": ["r²SCAN single point (7 atoms, 4×4×4 k-mesh): 15 s on 4 vCPUs (AMD EPYC).", "r²SCAN single point (7 atoms, 294 k-points): 17 s on 16 vCPUs (AMD EPYC).", "r²SCAN single point with band energies (7 atoms, 4×4×4 k-mesh, bands at 202 k-points): 14 s on 16 vCPUs (AMD EPYC).", "r²SCAN single point with band energies (7 atoms, 4×4×4 k-mesh, bands at 22 k-points): 14 s on 4 vCPUs (AMD EPYC).", "r²SCAN+SOC single point with band energies, 8 runs (7 atoms, 4×4×4 k-mesh): from 16 s (bands at 11 k-points) to 67 s (bands at 148 k-points) on 16 vCPUs (Intel Xeon), summing to 5.3 min.", "Gaussian-process model of a hybrid's correction to the bands, 3 runs: 3 to 4 s each on 4 vCPUs (AMD EPYC), summing to 11 s.", "HSE06+SOC single point with band energies, 2 runs (7 atoms, 36 k-points, light settings): 2.1 min (bands at 17 k-points) and 3.5 min (bands at 21 k-points) on 16 vCPUs (Intel Xeon).", "BoltzTraP2, band interpolation and Boltzmann transport (7 atoms, 12 bands, 630 irreducible k-points): 15 s on 4 vCPUs (AMD EPYC).", "BoltzTraP2, band interpolation and search for valleys (7 atoms, 12 bands, 630 irreducible k-points): 11 s on 4 vCPUs (AMD EPYC).", "Together these used 3.1 vCPU-hours."]}}